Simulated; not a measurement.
{"formula": "Zr3N4", "space_group": "Pnma", "property": "Raman spectrum", "method": {"name": "harmonic modes at Γ, from force constants, Born charges and Raman tensors by perturbation theory in r²SCAN, with Placzek's formula for a powder's areas at 532 nm and 300 K, off resonance", "program": "The DFT code, with our own scripts for the modes, their symmetries and their areas", "known_error": "In our tests on 40 insulators, half of 110 measured Raman lines were met within 1.4%, and nine in ten within 7%; the line of largest area was the one that is measured strongest in 8 of 10 crystals (whose spectra we took from memory), and no efficiency was set against a measured one."}, "notes": ["Strongest means of largest area. Widths aren't calculated, and a narrow line may stand taller.", "Only a few kinds of bond are examined in naming a mode's motion, so it may also stretch others.", "The remaining notes are on the crystal's structure and ground state.", "The gap in r²SCAN is typically 20 to 30% too narrow, by our tests."], "caution": "Some of these results are doubtful; see the notes after them.", "structure": {"cell": {"a": 9.797, "b": 3.282, "c": 10.817}, "sites": [["Zr", "4c", 0.0691, 0.25, 0.1249], ["Zr", "4c", 0.1069, 0.25, 0.5935], ["Zr", "4c", 0.2308, 0.25, 0.8529], ["N", "4c", 0.006, 0.25, 0.7745], ["N", "4c", 0.2624, 0.25, 0.2151], ["N", "4c", 0.3567, 0.25, 0.4819], ["N", "4c", 0.397, 0.25, 0.9723]], "relaxed_in": "r²SCAN", "starting_structure": "a calculated one from the Materials Project"}, "values": {"lines_allowed_by_symmetry": 42, "strongest_line_cm-1": 61, "strongest_line_percent_of_area": 18, "strongest_line_efficiency_1e-9_per_cm_per_sr": 1500, "total_efficiency_1e-9_per_cm_per_sr": 8700, "lines": [{"frequency_cm-1": 61, "symmetry": "B1g", "area_percent_of_strongest": 100, "kinetic_energy_and_motion": "Zr 94%"}, {"frequency_cm-1": 94, "symmetry": "B3g", "area_percent_of_strongest": 10, "kinetic_energy_and_motion": "Zr 98%"}, {"frequency_cm-1": 111, "symmetry": "Ag", "area_percent_of_strongest": 13, "kinetic_energy_and_motion": "Zr 92%"}, {"frequency_cm-1": 116, "symmetry": "B3g", "area_percent_of_strongest": 4, "kinetic_energy_and_motion": "Zr 96%"}, {"frequency_cm-1": 121, "symmetry": "B1g", "area_percent_of_strongest": 54, "kinetic_energy_and_motion": "Zr 97%"}, {"frequency_cm-1": 135, "symmetry": "B2g", "area_percent_of_strongest": 10, "kinetic_energy_and_motion": "Zr 94%"}, {"frequency_cm-1": 136, "symmetry": "Ag", "area_percent_of_strongest": 14, "kinetic_energy_and_motion": "Zr 90%"}, {"frequency_cm-1": 137, "symmetry": "Ag", "area_percent_of_strongest": 51, "kinetic_energy_and_motion": "Zr 97%"}, {"frequency_cm-1": 157, "symmetry": "B2g", "area_percent_of_strongest": "<1", "kinetic_energy_and_motion": "Zr 96%"}, {"frequency_cm-1": 167, "symmetry": "B3g", "area_percent_of_strongest": 5, "kinetic_energy_and_motion": "Zr 96%"}, {"frequency_cm-1": 168, "symmetry": "B1g", "area_percent_of_strongest": "<1", "kinetic_energy_and_motion": "Zr 95%"}, {"frequency_cm-1": 203, "symmetry": "B2g", "area_percent_of_strongest": "<1", "kinetic_energy_and_motion": "Zr 84%, N 16%"}, {"frequency_cm-1": 204, "symmetry": "Ag", "area_percent_of_strongest": 7, "kinetic_energy_and_motion": "Zr 88%"}, {"frequency_cm-1": 217, "symmetry": "B2g", "area_percent_of_strongest": 3, "kinetic_energy_and_motion": "Zr 88%"}, {"frequency_cm-1": 222, "symmetry": "Ag", "area_percent_of_strongest": 20, "kinetic_energy_and_motion": "Zr 57%, N 43%"}, {"frequency_cm-1": 247, "symmetry": "B2g", "area_percent_of_strongest": 3, "kinetic_energy_and_motion": "Zr 88%"}, {"frequency_cm-1": 285, "symmetry": "B2g", "area_percent_of_strongest": "<1", "kinetic_energy_and_motion": "Zr 72%, N 28%"}, {"frequency_cm-1": 287, "symmetry": "Ag", "area_percent_of_strongest": 18, "kinetic_energy_and_motion": "Zr 52%, N 48%"}, {"frequency_cm-1": 312, "symmetry": "B2g", "area_percent_of_strongest": 5, "kinetic_energy_and_motion": "N 60%, Zr 40%"}, {"frequency_cm-1": 330, "symmetry": "B3g", "area_percent_of_strongest": 7, "kinetic_energy_and_motion": "N 98%; stretches Zr–N"}, {"frequency_cm-1": 336, "symmetry": "Ag", "area_percent_of_strongest": 21, "kinetic_energy_and_motion": "N 61%, Zr 39%"}, {"frequency_cm-1": 358, "symmetry": "B1g", "area_percent_of_strongest": 5, "kinetic_energy_and_motion": "N 97%; stretches Zr–N"}, {"frequency_cm-1": 380, "symmetry": "Ag", "area_percent_of_strongest": 10, "kinetic_energy_and_motion": "Zr 60%, N 40%"}, {"frequency_cm-1": 386, "symmetry": "B1g", "area_percent_of_strongest": 6, "kinetic_energy_and_motion": "N 96%; stretches Zr–N"}, {"frequency_cm-1": 401, "symmetry": "B2g", "area_percent_of_strongest": 5, "kinetic_energy_and_motion": "N 98%; stretches Zr–N"}, {"frequency_cm-1": 425, "symmetry": "B3g", "area_percent_of_strongest": 5, "kinetic_energy_and_motion": "N 99%; stretches Zr–N"}, {"frequency_cm-1": 437, "symmetry": "B2g", "area_percent_of_strongest": "<1", "kinetic_energy_and_motion": "N 91%"}, {"frequency_cm-1": 443, "symmetry": "Ag", "area_percent_of_strongest": 9, "kinetic_energy_and_motion": "N 93%"}, {"frequency_cm-1": 490, "symmetry": "Ag", "area_percent_of_strongest": 65, "kinetic_energy_and_motion": "N 93%; stretches Zr–N"}, {"frequency_cm-1": 501, "symmetry": "B3g", "area_percent_of_strongest": "<1", "kinetic_energy_and_motion": "N 97%; stretches Zr–N"}, {"frequency_cm-1": 509, "symmetry": "B1g", "area_percent_of_strongest": "<1", "kinetic_energy_and_motion": "N 98%; stretches Zr–N"}, {"frequency_cm-1": 558, "symmetry": "B2g", "area_percent_of_strongest": 5, "kinetic_energy_and_motion": "N 94%"}, {"frequency_cm-1": 565, "symmetry": "Ag", "area_percent_of_strongest": 8, "kinetic_energy_and_motion": "N 97%; stretches Zr–N"}, {"frequency_cm-1": 567, "symmetry": "Ag", "area_percent_of_strongest": 47, "kinetic_energy_and_motion": "N 97%; stretches Zr–N"}, {"frequency_cm-1": 592, "symmetry": "B3g", "area_percent_of_strongest": 17, "kinetic_energy_and_motion": "N 96%; stretches Zr–N"}, {"frequency_cm-1": 593, "symmetry": "B1g", "area_percent_of_strongest": 3, "kinetic_energy_and_motion": "N 96%; stretches Zr–N"}, {"frequency_cm-1": 595, "symmetry": "B2g", "area_percent_of_strongest": "<1", "kinetic_energy_and_motion": "N 94%; stretches Zr–N"}, {"frequency_cm-1": 619, "symmetry": "B2g", "area_percent_of_strongest": 1, "kinetic_energy_and_motion": "N 97%; stretches Zr–N"}, {"frequency_cm-1": 723, "symmetry": "Ag", "area_percent_of_strongest": 9, "kinetic_energy_and_motion": "N 98%; stretches Zr–N"}, {"frequency_cm-1": 728, "symmetry": "B2g", "area_percent_of_strongest": 9, "kinetic_energy_and_motion": "N 93%; stretches Zr–N"}, {"frequency_cm-1": 742, "symmetry": "Ag", "area_percent_of_strongest": 6, "kinetic_energy_and_motion": "N 98%; stretches Zr–N"}, {"frequency_cm-1": 779, "symmetry": "B2g", "area_percent_of_strongest": "<1", "kinetic_energy_and_motion": "N 95%; stretches Zr–N"}], "optical_modes_by_where_symmetry_allows_them": {"Raman": "14Ag + 7B1g + 14B2g + 7B3g", "infrared": "13B1u + 6B2u + 13B3u", "neither Raman nor infrared": "7Au"}, "mean_electronic_permittivity": 9.64}, "ground_state": {"method": "r²SCAN", "program": "dft", "energy_above_hull_meV_per_atom": 0, "magnetic_order": "none"}, "notes_on_the_results": {"notes": ["In the vibration at 61 cm⁻¹, with the largest move of an atom taken as 0.1 Å, the first-order changes of length include −0.07 to +0.07 Å for Zr–N (2.08 to 2.46 Å long, and changing most at 2.37).", "With a least direct gap of only 1.46 eV in r²SCAN, the Raman strengths are rough, and in our test a gap of 1.2 eV gave ZnO the wrong strongest line. They grow fast as a gap narrows, so any error in the gap shows in them, and a laser of 2.33 eV that is near the real gap, or above it, gives other strengths, by resonance.", "A separate calculation of its harmonic spectrum, by frozen waves, found no imaginary mode at its own wavevectors."]}, "run_times": {"this_property": ["r²SCAN DFPT Γ-point phonons, permittivity and Born charges with their ground state (28 atoms, 84 k-points, further k-points of its own for the field's response): 3.0 min on 16 vCPUs (AMD EPYC).", "r²SCAN DFPT Raman tensors and χ⁽²⁾ with their ground state (28 atoms, 63 k-points, 120-point k-mesh for the density and further k-points of its own for the field's response): 6.0 min on 16 vCPUs (AMD EPYC).", "Together these used 2.4 vCPU-hours."]}}